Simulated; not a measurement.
{"formula": "RbCdScS3", "space_group": "P2_1/m", "property": "spin–orbit splittings at the band edges", "method": {"name": "r²SCAN with spin–orbit coupling", "program": "dft", "known_error": "In our tests on 11 semiconductors with no atom heavier than tellurium, r²SCAN's split-off energies were typically 5% under the measured ones (in Carrier and Wei, arXiv:cond-mat/0403409), while its gaps are usually too narrow, and its spin splittings have had only one test against measurement (Sakano et al., arXiv:1205.3005)."}, "notes": ["The bands, and so the gap, were made self-consistent with spin–orbit coupling, with no atom moved.", "The crystal has an inversion, which with time reversal keeps every level twofold, so no band's spins are split.", "Coordinates of k are in the reciprocal axes of the conventional cell.", "The remaining notes are on the crystal's structure and ground state.", "The gap in r²SCAN+rVV10 is typically 20 to 30% too narrow, by our tests."], "values": {"r²SCAN_gap_without_the_coupling_eV": 2.48, "r²SCAN_gap_with_the_coupling_eV": 2.47, "valence_top_at": "Γ", "conduction_bottom_at": "zone-boundary point k = (0, 0, 0.5)", "valence_spin_splitting_meV": 0, "valence_spin_splitting_coefficient_α_eV_Å": 0, "conduction_spin_splitting_meV": 0, "conduction_spin_splitting_coefficient_α_eV_Å": 0}, "structure": {"cell": {"a": 8.489, "b": 3.941, "c": 9.779, "beta": 109.79}, "sites": [["Rb", "2e", 0.23, 0.25, 0.2493], ["Cd", "2e", 0.0862, 0.25, 0.6182], ["Sc", "2e", 0.6677, 0.25, 0.123], ["S", "2e", 0.124, 0.25, 0.8783], ["S", "2e", 0.5238, 0.25, 0.8562], ["S", "2e", 0.7665, 0.25, 0.446]], "relaxed_in": "r²SCAN+rVV10", "starting_structure": "a calculated one from the Alexandria database"}, "ground_state": {"method": "r²SCAN+rVV10", "program": "dft", "energy_above_hull_meV_per_atom": 72, "magnetic_order": "none"}, "notes_on_the_results": {"notes": ["Without the coupling, the valence edge at Γ has three levels within 250 meV. With it, the second pair of levels there lies 53 meV lower than the first, and the third 271 meV lower. The closest fit to one threefold level has a split-off energy of 66 meV. That doesn't count as a value, since unrelated levels can fit an energy so far under their spread by chance.", "Without the coupling, the conduction edge isn't a threefold level that lies clear of the other bands, so it gets no split-off energy."]}, "run_times": {"this_property": ["r²SCAN single point, 2 runs (12 atoms): 7 s (36 k-points) and 9 s (120 k-points) on 4 vCPUs (AMD EPYC).", "r²SCAN single point with band energies (12 atoms, 36 k-points, bands at 85 k-points): 5 s on 16 vCPUs (AMD EPYC).", "r²SCAN single point with band energies (12 atoms, 36 k-points, bands at 22 k-points): 9 s on 4 vCPUs (AMD EPYC).", "r²SCAN+SOC single point with band energies (12 atoms, 36 k-points, with a search for the band edges over many further k-points): 17 s on 16 vCPUs (Intel Xeon).", "Together these used 7.5 vCPU-minutes."]}}